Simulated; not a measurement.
{"formula": "BiSI", "space_group": "Pnma", "property": "relaxed structure and ground state", "method": {"name": "PBE", "program": "VASP 6.6.1", "in_general": "The crystal is relaxed with density functional theory in VASP, a plane-wave PAW code, using PBE, a GGA functional, with spin. DFT starts from a learned potential's guess (PET-MAD or PET-OMat) where that lies near the starting structure, and from the starting structure too where the guess goes far. A few collinear magnetic orders are tried wherever a moment survives, and the relaxation keeps the starting symmetry unless such an order lowers it. All this is at 0 K, for perfectly ordered crystals, without zero-point energy, spin–orbit coupling, a Hubbard U or long-range dispersion forces. VASP gives the energies, forces and stresses, and our own optimiser moves the atoms and the cell, with the stress corrected for the finite cutoff.", "caveats": ["Spin–orbit coupling, which is left out, may narrow this gap. In our tests on 266 insulators with bismuth, pooled over methods from PBE and r²SCAN to hybrids and G₀W₀, it took 0.45 eV off the gap in the median, and up to 1.7."]}, "values": {"volume_Å3_per_atom": 35.12, "density_g_per_cm3": 5.8, "formation_energy_eV_per_atom": -0.408, "band_gap_eV": 1.85, "least_direct_gap_eV": 1.9, "magnetic_order": "none"}, "structure": {"cell": {"a": 8.871, "b": 4.2, "c": 11.313}, "sites": [["Bi", "4c", 0.1063, 0.25, 0.1235], ["S", "4c", 0.3368, 0.25, 0.469], ["I", "4c", 0.5335, 0.25, 0.8101]], "relaxed_in": "PBE", "starting_structure": "a measured one from the Crystallography Open Database", "before_relaxation": {"space_group": "Pnma", "cell": {"a": 8.46, "b": 4.14, "c": 10.15}, "sites": [["Bi", "4c", 0.13, 0.25, 0.127], ["S", "4c", 0.325, 0.25, 0.46], ["I", "4c", 0.48, 0.25, 0.82]]}}, "measured": ["Measured at an unlisted temperature: a = 8.460 Å, b = 4.140 Å and c = 10.150 Å (Dönges, Zeitschrift für anorganische und allgemeine Chemie 263, 112, 1950; COD 1535800). The relaxed volume is 18.6% larger. In the measured cell, the relaxed fractional coordinates put every atom within 0.47 Å of its measured place."], "notes_on_the_results": {"notes": ["Relaxed BiSI: space group Pnma, 12 atoms in the primitive cell, 35.12 Å³ per atom, 5.80 g/cm³", "Neighbours: Bi has 3 S (1 at 2.61 and 2 at 2.78 Å) and 2 I at 3.23 Å. S has 3 Bi (1 at 2.61 and 2 at 2.78 Å). I has 2 Bi at 3.23 Å (81° apart). The shortest Bi–Bi distance is 3.97 Å.", "The strongest bonds, judged by their lengths, form chains, and the shortest contact between those is S–I at 3.67 Å.", "DFT ends in this structure both from the starting structure and from a learned potential's guess.", "Formation energy: −0.408 eV per atom, from rhombohedral Bi (space group R-3m), orthorhombic S₈ (space group Fddd) and solid I₂ (space group Cmce).", "Magnetism: no moments survive from a start with parallel spins.", "Band gap (PBE): 1.85 eV, indirect, from a point near k = (0.44, 0.13, 0) to a point near k = (0.24, 0, 0.36). The least direct gap is 1.90 eV, at a point near k = (0.22, 0, 0.33). Spin–orbit coupling, which is left out, may narrow this gap. In our tests on 266 insulators with bismuth, pooled over methods from PBE and r²SCAN to hybrids and G₀W₀, it took 0.45 eV off the gap in the median, and up to 1.7. Here k is in the reciprocal axes of the conventional cell."]}, "run_times": {"this_calculation": ["VASP, PBE single point, 2 runs (12 atoms, 16 k-points, spin-polarised, light settings): 32 to 43 s each on 16 vCPUs (AMD EPYC).", "The learned potential PET-OMat, finite-difference Hessian to precondition DFT's relaxation, 5 runs (12 atoms): 7 to 8 s each on 4 vCPUs (Intel Xeon), summing to 38 s.", "VASP, PBE relaxation, 5 runs (12 atoms): from 73 s (8 k-points, 3 steps) to 4.0 min (12 k-points, 7 steps) on 16 vCPUs, summing to 15 min.", "VASP, PBE single point with band energies (12 atoms, 30 k-points, bands at 109 k-points): 3.5 min on 16 vCPUs (Intel Xeon).", "Together these used 5.3 vCPU-hours."]}}